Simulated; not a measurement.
{"formula": "Ti3Ir", "space_group": "Fm-3m", "property": "orbital make-up of the electronic states", "method": {"name": "r²SCAN, with Löwdin's projections of the states", "program": "our DFT code", "known_error": "In our tests on 61 crystals, our DFT code and VASP agreed within 0.05 eV on a centre and 1 point on a share nine times in ten, but another choice of orbitals often changes a share by 10 to 60% of itself, and typically moves a centre by 0.1 eV, or by 0.3 for an early metal's d and 0.7 for a metal's p."}, "notes": ["Our DFT code projects the states on free atoms' orbitals, made orthogonal by Löwdin's method, and our own script averages over energy, so counts and shares are approximate.", "A shell's centre is the mean energy of the middle 80% of its filled states, over all its element's atoms, and its marks are the means around their 10% and 90% points. Its count includes its share of the bonds, so a formally empty shell has one too.", "Energies are from the Fermi level, and states are counted down to −12 eV, or −17 for Ti 3d. A shell may have gaps between its marks, so its centre is a mean and needn't be a level. Weight in a distant band can pull a mark far out, and the centre too.", "Densities of states are of both spins, and are converged to about 5%, except beside narrow peaks and in dips. Those at the Fermi level are averaged over about 0.1 eV, so beside a steep edge they take in its tail.", "The rest of the states lies in shells that aren't named, such as most elements' outer s, or in no orbital, as between the atoms. Most metals' empty p shells aren't projected on, so their neighbours' counts and shares take in part of that weight.", "These states are calculated without spin–orbit coupling, which would split Ir 5d.", "The remaining notes are on the crystal's structure and ground state.", "r²SCAN can give a metal moments that are too large, or that the real one lacks, and can choose the wrong order."], "caution": "The crystal's structure or ground state is in some doubt; see the notes after the results.", "values": {"filled_shells": {"Ti 3d": {"electrons_per_atom": 2.9, "centre_eV": -1.75, "lower_mark_eV": -4.1, "upper_mark_eV": -0.4}, "Ir 5d": {"electrons_per_atom": 7.9, "centre_eV": -3.51, "lower_mark_eV": -4.2, "upper_mark_eV": -2.3}}, "states_at_the_fermi_level_per_eV_per_atom": 0.55, "mean_states_per_eV_per_atom_in_ranges_from_the_fermi_level": {"−1.5 to 0 eV": 1.14, "−0.3 to 0 eV": 0.53, "0 to 0.3 eV": 0.6, "0 to 1.5 eV": 1.05}, "shares_at_the_fermi_level_percent": {"Ti 3d": 77, "Ir 5d": 5, "the rest": 18}, "states_at_the_fermi_level_per_eV_per_atom_of_its_element": {"Ti 3d": 0.56, "Ir 5d": 0.11}}, "structure": {"cell": {"a": 6.3}, "sites": [["Ti", "4a", 0, 0, 0], ["Ti", "8c", 0.25, 0.25, 0.25], ["Ir", "4b", 0.5, 0.5, 0.5]], "relaxed_in": "r²SCAN", "starting_structure": "a calculated one from the Open Quantum Materials Database"}, "ground_state": {"method": "r²SCAN", "program": "our DFT code", "energy_above_hull_meV_per_atom": 0, "magnetic_order": "antiferromagnetic"}, "notes_on_the_results": {"notes": ["Within 1.5 eV of the Fermi level the density of states, per eV and atom and averaged over about 0.1 eV, is highest (2.12) at the upper end of that range. Within 1.5 eV of the Fermi level it is lowest (0.46) at −0.10 eV.", "The remaining notes are on the crystal's structure and ground state.", "In its magnetic order, a distortion strains the crystal by up to 0.6%, which is averaged out in the structure that is given."]}, "run_times": {"this_property": ["Our DFT code, r²SCAN single point with density of states (8 atoms, 9×9×9 k-mesh, 17×17×17 k-mesh for the density of states, spin-polarised): 23 s on 16 vCPUs (AMD EPYC)."]}}